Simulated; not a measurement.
{"formula": "Ca2CuHfSe5", "space_group": "Cmc2_1", "property": "plasma frequency and Fermi velocity", "method": {"name": "r²SCAN", "program": "The DFT code and BoltzTraP2 26.3.1", "known_error": "In our tests on 28 metals, its plasma frequencies missed the measured ones by 13% in the median and were mostly too high, most of all in the magnets Fe and FeSn, at 1.7 and 2.6 times the measured."}, "notes": ["BoltzTraP2 interpolated the bands from 273 irreducible k-points. The sums over the Fermi surface are at 300 K, without spin–orbit coupling. The plasma frequency is Drude's, unscreened. All electrons are taken to have one mean free path λ, which isn't calculated. Correlations that make electrons heavier are left out."], "structure": {"cell": {"a": 3.875, "b": 17.542, "c": 12.283}, "sites": [["Ca", "4a", 0, 0.1136, 0], ["Ca", "4a", 0, 0.119, 0.3522], ["Cu", "4a", 0, 0.4342, 0.2495], ["Hf", "4a", 0, 0.1968, 0.6626], ["Se", "4a", 0, 0.0443, 0.6446], ["Se", "4a", 0, 0.2935, 0.0122], ["Se", "4a", 0, 0.302, 0.3156], ["Se", "4a", 0, 0.3498, 0.673], ["Se", "4a", 0, 0.5006, 0.416]], "relaxed_in": "r²SCAN", "starting_structure": "a calculated one from the Alexandria database"}, "values": {"plasma_frequency_eV": 1.76, "rms_fermi_velocity_1e5_m_per_s": 2.76, "resistivity_times_mean_free_path_1e-16_ohm_m2": 46.6, "lowest_plasma_frequency_eV": 0.48, "highest_plasma_frequency_eV": 2.5, "resistivity_times_mean_free_path_along_best_axis_1e-16_ohm_m2": 24.8, "resistivity_times_mean_free_path_along_worst_axis_1e-16_ohm_m2": 468}, "ground_state": {"method": "r²SCAN", "program": "dft", "energy_above_hull_meV_per_atom": 84, "magnetic_order": "none"}, "notes_on_the_results": {"notes": ["The plasma frequency is 2.50 eV along a, 1.66 along c and 0.48 along b, with a root mean square of 1.76. On their own k-mesh, these sums have 0.36 states per eV and atom at the Fermi level.", "The resistivity times λ is 24.8 × 10⁻¹⁶ Ω m² along a, 45.6 along c and 468 along b, with a harmonic mean of 46.6."]}, "run_times": {"this_property": ["r²SCAN single point with band energies, 5 runs (18 atoms, 120 k-points): from 36 s (bands at 48 k-points) to 2.3 min (bands at 320 k-points) on 16 vCPUs, summing to 7.3 min.", "BoltzTraP2, band interpolation and Boltzmann transport, 3 runs (18 atoms, 6 bands): from 2 s (48 irreducible k-points) to 3 s (273 irreducible k-points) on 4 vCPUs (Intel Xeon), summing to 7 s.", "Together these used 1.9 vCPU-hours."]}}